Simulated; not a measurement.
{"formula": "Ti2NbO6", "space_group": "P-31m", "property": "Bader charges", "method": {"name": "r²SCAN+U (U = 1.4 eV on Ti), with Bader's analysis of the density", "program": "our DFT code", "known_error": "In our tests on over 100 crystals, our DFT code's and VASP's mean charges of an element differed by 0.01 e in the median, and by about 0.3 e at most, in perchlorates, where our DFT code's match a calculation with all the electrons."}, "notes": ["A Bader charge is not an oxidation state: in a salt it's usually smaller, and in an alloy it also counts how the atoms share the space.", "Our own script averages the atoms' charges, and gives any maximum of the density on a bond between two like atoms of a non-metal or metalloid to those atoms.", "The remaining notes are on the crystal's structure and ground state.", "r²SCAN+U can choose the wrong magnetic order, or give one to a crystal that really has none.", "A U can give moments to a compound with one d electron that really has none, as it does the metal SrVO₃, and VO₂, whose ions really pair."], "caution": "The crystal's structure or ground state is in some doubt; see the notes after the results.", "values": {"mean_charges_e": {"Ti": 2.24, "Nb": 2.92, "O": -1.23}, "mean_basin_volumes_Å3": {"Ti": 7.2, "Nb": 9.1, "O": 12.1}}, "structure": {"cell": {"a": 4.991, "c": 4.469}, "sites": [["Ti", "2c", "1/3", "2/3", 0], ["Nb", "1b", 0, 0, 0.5], ["O", "6k", 0.3286, 0, 0.243]], "relaxed_in": "r²SCAN+U (U = 1.4 eV on Ti)", "starting_structure": "a calculated one from the Alexandria database"}, "ground_state": {"method": "r²SCAN+U", "program": "our DFT code", "energy_above_hull_meV_per_atom": 50, "magnetic_order": "antiferromagnetic", "kind_of_order_is_decided_in_this_method": false}, "notes_on_the_results": {"notes": ["The remaining notes are on the crystal's structure and ground state.", "The magnetic order is undecided, since the states that were compared may fill their orbitals differently.", "In its magnetic order, a distortion strains the crystal by up to 1.3% and shifts atoms by up to 0.06 Å, which is averaged out in the structure that is given."]}, "run_times": {"this_property": ["Our DFT code, r²SCAN+U single point with Bader charges (18 atoms, 245 k-points, spin-polarised): 47 s on 16 vCPUs (AMD EPYC)."]}}